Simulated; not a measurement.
{"formula": "La6AsP3Se2", "space_group": "C2/m", "property": "Bader charges", "method": {"name": "r²SCAN+rVV10, with Bader's analysis of the density", "program": "our DFT code", "known_error": "In our tests on over 100 crystals, our DFT code's and VASP's mean charges of an element differed by 0.01 e in the median, and by about 0.3 e at most, in perchlorates, where our DFT code's match a calculation with all the electrons."}, "notes": ["A Bader charge is not an oxidation state: in a salt it's usually smaller, and in an alloy it also counts how the atoms share the space.", "Our own script averages the atoms' charges, and gives any maximum of the density on a bond between two like atoms of a non-metal or metalloid to those atoms.", "Electrons between the atoms, as in an electride, count as an atom's unless the density has a maximum there."], "values": {"mean_charges_e": {"La": 1.66, "As": -1.72, "P": -1.81, "Se": -1.4}, "mean_basin_volumes_Å3": {"La": 22.8, "As": 35.1, "P": 32.6, "Se": 33.6}}, "structure": {"cell": {"a": 18.754, "b": 4.286, "c": 8.622, "beta": 103.65}, "sites": [["La", "4i", 0.1626, 0, 0.5922], ["La", "4i", 0.1676, 0, 0.0742], ["La", "4i", 0.4974, 0, 0.2517], ["As", "2a", 0, 0, 0], ["P", "2c", 0, 0, 0.5], ["P", "4i", 0.3325, 0, 0.1674], ["Se", "4i", 0.3322, 0, 0.6644]], "relaxed_in": "r²SCAN+rVV10", "starting_structure": "a calculated one from the Alexandria database"}, "ground_state": {"method": "r²SCAN+rVV10", "program": "our DFT code", "energy_above_hull_meV_per_atom": 0, "magnetic_order": "none"}, "run_times": {"this_property": ["Our DFT code, r²SCAN+rVV10 single point with Bader charges (12 atoms, 288 k-points): 26 s on 16 vCPUs (AMD EPYC)."]}}